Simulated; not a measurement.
{"property": "adsorption energy", "adsorbate": "Ti(NMe2)4", "adsorbate_name": "tetrakis(dimethylamido)titanium", "adsorbate_formula": "C8H24N4Ti", "surface": "bare rutile SnO₂(110)", "series": ["Adsorption of compounds of Ti on bare rutile SnO₂(110), changing the ligands", "Adsorption of the compounds M(NMe2)4 on bare rutile SnO₂(110), changing the central atom M", "Adsorption of Ti(NMe2)4 on bare oxides, changing the oxide", "Adsorption of Ti(NMe2)4 on rutile SnO₂(110), changing how the surface is ended"], "definition": "The energy of the slab with one adsorbate, less those of the relaxed clean slab and the free adsorbate, so that a negative one means binding. It has no zero-point, thermal or spin–orbit term.", "method": "Plane-wave PAW DFT, with a dipole correction and Gaussian smearing of 0.01 eV, extrapolated to none. r²SCAN+rVV10 relaxed the slabs at a cutoff of 570 eV with the Γ point. rev-vdW-DF2, RPBE-D3, HSE06-D3 and ωB97M-V are self-consistent single points on those structures, at 510 eV (570 for ωB97M-V). D3 is the dftd3 library's, with zero damping for RPBE and Becke–Johnson damping for HSE06. The free adsorbate is in a box, at Γ, relaxed from a conformer that the learned potential OrbMol chose. The DFT code's cutoffs are the middle of a smooth edge, and its single points have its search for lower electronic states. The slab's runs have no spin, and that with the adsorbate was tested for a magnetic state. Another of this case's structures may have a partly filled band, so this one and the clean slab also had single points with a Γ-centred 3×3 mesh. Those move its energy in r²SCAN+rVV10 only by 0.00 eV, and the first mesh's values are kept. The lowest few structures were ranked again on the denser mesh, which gives the other relaxed structures' energies.", "slab": "The slab was cut from the bulk crystal, with 4 trilayers, of which the lowest 2 are held. Its back is bare and relaxed. Its cell has 96 O and 48 Sn, and one adsorbate on one side, which is 0.78 per nm².", "search": "The learned potential PET-MAD with D3 and another learned potential proposed poses from 240 starts and 48 further moves. DFT took a few steps in 13 trials, and went on to relax 5. The search was for the whole molecule, and didn't look for its reactions, whose products may lie much lower. Starts were put in contact, so a barrier may lie between the gas and a structure here.", "known_errors": "Against 25 measured energies of small molecules on bare MgO, TiO₂ and ZnO, r²SCAN+rVV10 passed our check. It missed them by 0.12 eV on average (20% of their mean), always binding too strongly, and changes between like cases by 0.08 eV (23%). The other methods' errors in the energies were 9% in rev-vdW-DF2, 17% in RPBE-D3, 24% in HSE06-D3 and 19% in ωB97M-V. None of those adsorbates had Ti, so this case counts as unchecked. In 76 adsorptions of molecules on silicon and, less often, its oxide and nitride, mostly weak ones, the mean differences from our values corrected to CCSD(T) were 8% (0.05 eV) for r²SCAN+rVV10, 10% for rev-vdW-DF2, 12% for ωB97M-V, 15% for RPBE-D3 and 17% for HSE06-D3. In 70 random cases, two searches that were at least as thorough as this one differed by over 0.05 eV in five (by up to 1.2 eV, or about 50%), and in a sixth only one of them found a minimum with the molecule whole. So a lower structure is missed in a few per cent or more. In 25 cases, 1.3 to 2 times the area moved the energy by 0.02 eV on average (1%), and 0.19 at most. In 27 cases on nine crystalline faces, a slab half as thick again moved it by 0.01 eV on average (1%) and 0.08 at most, but on rutile TiO₂(110) the thickness moved it by up to 0.3 eV (12%).", "notes": ["Binding on this face changes with the number of layers. On the bare slab, split water is bound about 0.1 eV (6%) more weakly than with five or six."], "doubts": ["Some of these results are doubtful; see the notes after them."], "adsorption_energy_eV": {"r²SCAN+rVV10": -2.65, "rev-vdW-DF2": -1.96, "RPBE-D3": -1.81, "HSE06-D3": -2.63, "ωB97M-V": -2.81}, "agreement": "The 5 functionals agree on the sign. They span 1.00 eV, or 38% of r²SCAN+rVV10's value.", "lower_product_from_another_start": {"about": "So in r²SCAN+rVV10 the whole adsorbate is at best metastable. The barrier to this wasn't calculated and may be high, and other products may lie lower.", "mesh": "This state may have a partly filled band, so it and the clean slab also had single points with a Γ-centred 3×3 mesh. Those raise its energy in r²SCAN+rVV10 by 0.88 eV (20% of the first value), and give the values here. A rise from filling a band belongs to this coverage, and would be smaller for a more dilute adsorbate.", "binding": "It is split into C6H18N3Ti (bonded to the surface's O and Sn) and C2H6N (bonded to the surface's O). Within the adsorbate 1 Ti–N and 1 C–H bonds opened and 1 N–H bond formed.", "energy_from_the_same_zero_eV": {"r²SCAN+rVV10": -3.58, "rev-vdW-DF2": -3.6, "RPBE-D3": -3.24, "HSE06-D3": null, "ωB97M-V": null}, "why_null": {"HSE06-D3": "It was run only on the first mesh, which is too coarse for this state.", "ωB97M-V": "This state may have a partly filled band, which a hybrid with full exchange at long range doesn't suit."}, "the_same_on_the_first_mesh_which_is_too_coarse_eV": {"r²SCAN+rVV10": -4.46, "rev-vdW-DF2": -4.48, "RPBE-D3": -4.12, "HSE06-D3": -4.4, "ωB97M-V": null}}, "log10_of_the_desorption_rate_per_s": {"about": "Only an estimate, which takes the binding energy for the barrier. Its prefactor of 1e16 per second is assumed, and could be off by two or three powers of ten. Each 0.1 eV of error in the energy is about another, and r²SCAN+rVV10 mostly binds too strongly, so the true rate is probably higher, and may lie outside the range. A reaction may come first.", "150 °C": {"r²SCAN+rVV10": -16, "range_over_the_functionals": [-17, -6]}, "300 °C": {"r²SCAN+rVV10": -7, "range_over_the_functionals": [-9, 0]}}, "in_r²SCAN+rVV10": {"geometry": {"about": "A bond here is a distance within 0.4 Å of the sum of two covalent radii, or 0.3 Å with H.", "binding": "2 of its N are each bonded to 1 Sn of the surface.", "bonds_to_the_surface": {"adsorbate N (which had bonds to 2 C and 1 Ti) to surface Sn (which had bonds to 5 O)": {"ang": [2.29, 2.35], "bond_index_ICOBI": [0.46, 0.44]}}, "height_of_its_lowest_N_over_the_outermost_O_ang": 1.01, "its_most_changed_bonds_free_and_adsorbed_ang": {"Ti–N": [[1.913, 2.099], [1.913, 2.089], [1.913, 1.871], [1.913, 1.885]], "C–N": [[1.442, 1.485], [1.447, 1.485], [1.442, 1.479], [1.447, 1.481]], "C–H": [[1.1, 1.085], [1.1, 1.086], [1.094, 1.085], [1.101, 1.094]]}, "largest_move_in_the_slab_but_for_H_ang": {"Sn": 0.29}, "shortest_distance_to_its_periodic_images_ang": 4.84}, "parts_of_the_energy_eV": {"straining_the_slab": 1.09, "straining_the_adsorbate": 1.86, "between_its_periodic_images_without_the_slab": -0.01, "joining_the_two_in_those_shapes": -5.59}, "rVV10's_term_within_the_whole_eV": -1.07, "bader_charges_e": {"net_on_the_adsorbate's_atoms": 0.36, "at_its_closest_bonds_before_and_after": {"adsorbate N (which had bonds to 2 C and 1 Ti)": [-1.22, -1.23], "surface Sn (which had bonds to 5 O)": [2.53, 2.52]}}, "dipole_of_the_free_adsorbate_debye": 0.01, "shift_of_the_vacuum_level_on_adsorption_eV": -2.19, "other_relaxed_structures": [{"binding": "Its Ti is bonded to 1 O of the surface; 1 of its N is bonded to 1 Sn of the surface.", "closest_bonds": ["adsorbate Ti (which had bonds to 4 N) to surface O (which had bonds to 2 Sn), 1.92 Å", "adsorbate N (which had bonds to 2 C and 1 Ti) to surface Sn (which had bonds to 5 O), 2.31 Å"], "energy_from_the_same_zero_eV": -2.57}, {"binding": "Its Ti is bonded to 2 O of the surface.", "closest_bonds": ["adsorbate Ti (which had bonds to 4 N) to surface O (which had bonds to 2 Sn), 2.24 Å", "adsorbate Ti (which had bonds to 4 N) to surface O (which had bonds to 2 Sn), 2.24 Å"], "energy_from_the_same_zero_eV": -2.37}], "structure": {"about": "In Å, from the slab's nearest atom, with z along the outward normal.", "cell_ang": [[11.709, 0.0, 0.0], [4.018, 10.997, 0.0], [0.0, 0.0, 37.0]], "adsorbate": ["Ti 0.45 -3.48 1.96", "C 2.08 -5.61 2.87", "N 1.31 -4.45 3.31", "C 1.45 -4.23 4.73", "H 3.13 -5.51 3.17", "H 1.67 -6.53 3.29", "H 2.07 -5.71 1.78", "H 1.02 -5.06 5.31", "H 0.96 -3.30 5.03", "H 2.51 -4.15 5.00", "C 2.00 -1.38 1.59", "N 2.17 -2.75 1.04", "C 3.48 -3.21 1.56", "H 2.82 -0.73 1.29", "H 1.09 -0.91 1.23", "H 2.02 -1.43 2.69", "H 3.68 -4.23 1.26", "H 3.47 -3.13 2.65", "H 4.28 -2.58 1.19", "C -0.70 -6.23 1.61", "N -0.89 -4.85 1.10", "C -2.28 -4.51 1.50", "H -0.77 -6.22 2.71", "H 0.25 -6.66 1.30", "H -1.49 -6.89 1.23", "H -2.40 -4.71 2.56", "H -2.51 -3.47 1.28", "H -3.00 -5.15 0.99", "C -0.98 -0.92 2.89", "N -0.65 -2.33 2.97", "C -1.42 -2.94 4.05", "H -0.55 -0.45 2.01", "H -2.07 -0.81 2.81", "H -0.64 -0.39 3.79", "H -1.19 -4.00 4.17", "H -1.20 -2.44 5.00", "H -2.50 -2.84 3.86"], "nearest_atoms_of_the_slab": ["O 0.00 0.00 0.00", "O 1.39 -7.54 0.01", "O 3.97 -5.70 0.01", "O -2.58 -1.89 0.03", "Sn 2.03 -2.86 -1.24", "Sn -0.64 -4.72 -1.23", "O -2.70 -4.60 -1.35", "O -1.24 -6.70 -1.27", "O 4.09 -2.97 -1.31", "O 2.63 -0.88 -1.27", "O -1.32 -9.29 0.05", "O -5.16 -3.79 0.04", "Sn -3.86 -2.87 -1.16", "Sn -3.24 -6.54 -1.57", "Sn 5.26 -4.71 -1.16", "Sn 1.40 0.81 -1.17", "O -0.03 -2.74 -1.02", "Sn 0.00 -8.38 -1.15", "O 1.42 -4.84 -1.14", "Sn 2.63 -6.55 -1.19", "Sn 4.63 -1.04 -1.57", "Sn -1.24 -1.03 -1.18", "O -5.26 -6.44 -1.24", "O 6.65 -1.14 -1.25", "O -3.83 -8.47 -1.27", "O 5.22 0.89 -1.25"]}}, "orbital_levels_from_the_vacuum_eV": {"about": "A thin slab's edges differ from a thick crystal's, and may be those of either face. An empty level within 1.2 eV of the vacuum is left out.", "r²SCAN+rVV10": {"clean_slab_over_the_whole_zone": {"highest_filled": -7.83, "lowest_empty": -6.4}, "free_adsorbate": {"highest_filled": -4.76, "lowest_empty": -1.29}, "with_the_adsorbate_on_the_mesh": {"highest_filled": -5.44, "lowest_empty": -4.16, "shares_of_those_on_the_adsorbate": [0.96, 0.01]}}, "HSE06": {"clean_slab_over_the_whole_zone": {"highest_filled": -8.64, "lowest_empty": -6.22}, "free_adsorbate": {"highest_filled": -5.4}, "with_the_adsorbate_on_the_mesh": {"highest_filled": -6.06, "lowest_empty": -3.97, "shares_of_those_on_the_adsorbate": [0.98, 0.01]}}}, "notes_on_the_results": {"doubts": ["In the product from another start the highest filled level lies on the slab, and in HSE06 is 1.9 eV above that of the clean one, when both are counted from the vacuum on the slab's far side. That is close to the clean one's gap on the relaxations' mesh (2.4 eV), given that a transfer of charge also shifts the bands. So electrons have probably gone into the slab's conduction band. That energy may then depend more than usual on the coverage and the functional, and a self-trapped state, which could be lower, wasn't searched for."]}, "runs_below": "They are those on the slab with its adsorbate, and any that ran out of memory. The references' had like inputs, and are left out with their warnings. The first steps were stopped after six on purpose, which the DFT code can call a failure.", "run_times": ["run in the DFT code that needed more memory, 4 runs: 79 to 537 s each on 8 vCPUs (AMD EPYC, Intel Xeon).", "relaxations with a learned potential, and not DFT (181 atoms): 76 s on one shared H100.", "search for poses with the learned potential PET-MAD-S 1.6.0 and D3 (181 atoms): 3,086 s on 16 vCPUs (AMD EPYC).", "r²SCAN+rVV10 first steps from several poses in the DFT code, 4 runs (181 atoms): 542 to 931 s each on 8 vCPUs (AMD EPYC, Intel Xeon).", "r²SCAN+rVV10 relaxation, 5 runs (181 atoms): 199 to 1,338 s each on 8 vCPUs (AMD EPYC, Intel Xeon).", "r²SCAN+rVV10 single point, 9 runs (181 atoms): 348 to 840 s each on 16 vCPUs (AMD EPYC, Intel Xeon).", "r²SCAN+rVV10 relaxation (181 atoms): 570 s on 16 vCPUs (AMD EPYC).", "rev-vdW-DF2 and RPBE single points (181 atoms): 740 s on 16 vCPUs (Intel Xeon).", "HSE06 single point (181 atoms): 1,403 s on 16 vCPUs (AMD EPYC).", "rev-vdW-DF2 and RPBE single points, 2 runs (181 atoms): 86 to 167 s each on 8 vCPUs (AMD EPYC, Intel Xeon).", "HSE06 single point, 2 runs (181 atoms): 956 to 960 s each on 8 vCPUs (AMD EPYC, Intel Xeon).", "ωB97M-V single point, 2 runs (181 atoms): 1,822 to 3,100 s each on 16 vCPUs (Intel Xeon).", "r²SCAN+rVV10 single point (181 atoms): 1,010 s on 32 vCPUs (AMD EPYC).", "rev-vdW-DF2 single point (181 atoms): 697 s on 32 vCPUs (Intel Xeon).", "RPBE single point (181 atoms): 1,158 s on 32 vCPUs (Intel Xeon).", "rev-vdW-DF2 single point (181 atoms): 160 s on 16 vCPUs (Intel Xeon).", "RPBE single point (181 atoms): 259 s on 16 vCPUs (Intel Xeon)."]}